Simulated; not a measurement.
{"formula": "VCrP", "space_group": "Ima2", "property": "Bader charges", "method": {"name": "r²SCAN, with Bader's analysis of the density", "program": "our DFT code", "known_error": "In our tests on over 100 crystals, our DFT code's and VASP's mean charges of an element differed by 0.01 e in the median, and by about 0.3 e at most, in perchlorates, where our DFT code's match a calculation with all the electrons."}, "notes": ["Sites are numbered by element in the order of the structure's list, and are given only where an element's atoms differ by 0.05 e or more.", "A Bader charge is not an oxidation state: in a salt it's usually smaller, and in an alloy it also counts how the atoms share the space.", "Our own script averages the atoms' charges, and gives any maximum of the density on a bond between two like atoms of a non-metal or metalloid to those atoms.", "Electrons between the atoms, as in an electride, count as an atom's unless the density has a maximum there.", "The remaining notes are on the crystal's structure and ground state.", "r²SCAN puts the magnetic metals Cr, Fe and Co too low in energy beside many of their compounds, so one that has been made can seem unstable, most of all where that element is among its competing phases."], "caution": "The crystal's structure or ground state is in some doubt; see the notes after the results.", "values": {"mean_charges_e": {"V": 1.07, "Cr": 0.46, "P": -1.53}, "charges_of_unlike_sites_e": {"V1": 1.06, "V2": 1.13, "V3": 1.02}, "mean_basin_volumes_Å3": {"V": 9.6, "Cr": 10.2, "P": 15.9}}, "structure": {"cell": {"a": 6.469, "b": 10.69, "c": 6.191}, "sites": [["V", "4b", 0.25, 0, 0], ["V", "4b", 0.25, 0.213, 0.3926], ["V", "4b", 0.25, 0.6988, 0.8948], ["Cr", "4a", 0, 0, 0.3406], ["Cr", "8c", 0.0304, 0.6265, 0.2235], ["P", "4b", 0.25, 0.0203, 0.5976], ["P", "8c", 0.0012, 0.6664, 0.5971]], "relaxed_in": "r²SCAN", "starting_structure": "a calculated one from the Alexandria database"}, "ground_state": {"method": "r²SCAN", "program": "our DFT code", "energy_above_hull_meV_per_atom": 15, "magnetic_order": "ferrimagnetic", "kind_of_order_is_decided_in_this_method": false}, "notes_on_the_results": {"notes": ["The remaining notes are on the crystal's structure and ground state.", "DFT often gives a metal weak moments that the real one lacks, so this one's may not be real."]}, "run_times": {"this_property": ["Our DFT code, r²SCAN single point with Bader charges (18 atoms, 432 k-points, spin-polarised): 2.3 min on 16 vCPUs (AMD EPYC)."]}}